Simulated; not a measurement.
{"formula": "Rh5PtGa6", "space_group": "Immm", "property": "Bader charges", "method": {"name": "r²SCAN, with Bader's analysis of the density", "program": "our DFT code", "known_error": "In our tests on over 100 crystals, our DFT code's and VASP's mean charges of an element differed by 0.01 e in the median, and by about 0.3 e at most, in perchlorates, where our DFT code's match a calculation with all the electrons."}, "notes": ["Sites are numbered by element in the order of the structure's list, and are given only where an element's atoms differ by 0.05 e or more.", "A Bader charge is not an oxidation state: in a salt it's usually smaller, and in an alloy it also counts how the atoms share the space.", "Our own script averages the atoms' charges, and gives any maximum of the density on a bond between two like atoms of a non-metal or metalloid to those atoms.", "Electrons between the atoms, as in an electride, count as an atom's unless the density has a maximum there.", "The values leave out spin–orbit coupling."], "values": {"mean_charges_e": {"Rh": -0.64, "Pt": -0.94, "Ga": 0.69}, "charges_of_unlike_sites_e": {"Rh1": -0.66, "Rh2": -0.59, "Rh3": -0.68}, "mean_basin_volumes_Å3": {"Rh": 16.3, "Pt": 18.5, "Ga": 10.9}}, "structure": {"cell": {"a": 4.128, "b": 6.466, "c": 12.37}, "sites": [["Rh", "2a", 0, 0, 0], ["Rh", "4i", 0, 0, 0.3372], ["Rh", "4j", 0.5, 0, 0.1683], ["Pt", "2d", 0.5, 0, 0.5], ["Ga", "4h", 0, 0.2586, 0.5], ["Ga", "8l", 0, 0.2456, 0.1688]], "relaxed_in": "r²SCAN", "starting_structure": "a calculated one from the Alexandria database"}, "ground_state": {"method": "r²SCAN", "program": "our DFT code", "energy_above_hull_meV_per_atom": 39, "magnetic_order": "none"}, "run_times": {"this_property": ["Our DFT code, r²SCAN single point with Bader charges (12 atoms, 540 k-points): 38 s on 4 vCPUs (AMD EPYC)."]}}